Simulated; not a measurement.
{"formula": "CoC4N2H4Cl2", "space_group": "Cmmm", "property": "orbital make-up of the electronic states", "method": {"name": "r²SCAN+rVV10, with Löwdin's projections of the states", "program": "our DFT code", "known_error": "In our tests on 61 crystals, our DFT code and VASP agreed within 0.05 eV on a centre and 1 point on a share nine times in ten, but another choice of orbitals often changes a share by 10 to 60% of itself, and typically moves a centre by 0.1 eV, or by 0.3 for an early metal's d and 0.7 for a metal's p."}, "notes": ["Our DFT code projects the states on free atoms' orbitals, made orthogonal by Löwdin's method, and our own script averages over energy, so counts and shares are approximate.", "A shell's centre is the mean energy of the middle 80% of its filled states, over all its element's atoms, and its marks are the means around their 10% and 90% points. Its count includes its share of the bonds, so a formally empty shell has one too.", "What a shell has below the lowest energy that is counted, as in the 2s bands of N, O and F, is left out, so its count can be short.", "Energies are from the valence-band top, and states are counted down to −12 eV. A shell may have gaps between its marks, so its centre is a mean and needn't be a level. Weight in a distant band can pull a mark far out, and the centre too.", "The shares of the highest filled and the lowest empty state are means over any states that are degenerate with them. Those within 0.3 eV can differ, since a flatter band nearby can outweigh that state.", "The rest of the states lies in shells that aren't named, such as most elements' outer s, or in no orbital, as between the atoms. Most metals' empty p shells aren't projected on, so their neighbours' counts and shares take in part of that weight.", "The remaining notes are on the crystal's structure and ground state.", "Without a U, the gap in r²SCAN+rVV10 of a compound with moments on an open d shell can be several times too narrow.", "r²SCAN+rVV10 can choose the wrong magnetic order, or give one to a crystal that really has none."], "caution": "The crystal's structure or ground state is in some doubt; see the notes after the results.", "structure": {"cell": {"a": 6.994, "b": 12.016, "c": 3.491}, "sites": [["Co", "2a", 0, 0, 0], ["C", "8p", 0.0989, 0.4051, 0], ["N", "4g", 0.3011, 0, 0], ["H", "8p", 0.178, 0.328, 0], ["Cl", "4j", 0, 0.1422, 0.5]], "relaxed_in": "r²SCAN+rVV10", "starting_structure": "a measured one from the Crystallography Open Database"}, "values": {"filled_shells": {"Co 3d": {"electrons_per_atom": 7.3, "centre_eV": -2.0, "lower_mark_eV": -4.4, "upper_mark_eV": -0.1}, "C 2p": {"electrons_per_atom": 2.4, "centre_eV": -5.68, "lower_mark_eV": -8.9, "upper_mark_eV": -2.0}, "N 2p": {"electrons_per_atom": 3.2, "centre_eV": -5.17, "lower_mark_eV": -8.8, "upper_mark_eV": -2.3}, "H 1s": {"electrons_per_atom": 0.6, "centre_eV": -6.48, "lower_mark_eV": -8.9, "upper_mark_eV": -4.1}, "Cl 3p": {"electrons_per_atom": 5.6, "centre_eV": -2.48, "lower_mark_eV": -4.2, "upper_mark_eV": -1.0}}, "shares_within_0.3_eV_of_the_valence_band_top_percent": {"Co 3d": 73, "Cl 3p": 15, "N 2p": 6, "C 2p": 3, "the rest": 3}, "shares_within_0.3_eV_of_the_conduction_band_bottom_percent": {"Co 3d": 73, "N 2p": 13, "C 2p": 9, "Cl 3p": 3, "the rest": 2}, "shares_of_the_highest_filled_state_percent": {"Co 3d": 72, "Cl 3p": 21, "C 2p": 4, "N 2p": 2, "the rest": 1}, "shares_of_the_lowest_empty_state_percent": {"N 2p": 56, "C 2p": 39, "Cl 3p": 1, "the rest": 4}}, "ground_state": {"method": "r²SCAN+rVV10", "program": "our DFT code", "energy_above_hull_meV_per_atom": 182, "magnetic_order": "antiferromagnetic"}, "notes_on_the_results": {"notes": ["The remaining notes are on the crystal's structure and ground state.", "In its magnetic order, a distortion strains the crystal by up to 0.4% and shifts atoms by up to 0.02 Å, which is averaged out in the structure that is given."]}, "run_times": {"this_property": ["Our DFT code, r²SCAN+rVV10 single point with density of states (26 atoms, 84 k-points, 640-point k-mesh for the density of states, spin-polarised): 51 s on 16 vCPUs (AMD EPYC)."]}}